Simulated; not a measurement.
{"formula": "C4H7LiO2", "space_group": "P2_1/c", "property": "relaxed structure and formation energy", "method": {"name": "r²SCAN+rVV10", "program": "dft", "known_error": "On molecular and organic crystals with hydrogen in our tests, none with a Hubbard U, it put 14 formation energies 0.1 eV per atom below their measured enthalpies, and made volumes 5% too small, on average. Its competing phases and elements may have used any of our builds. Put on one zero, their energies agreed within 0.13 meV per atom in nine of ten, but about one magnetic run in fifty ended in another state."}, "notes": ["The hull is built from a list of measured and predicted phases of these elements, in the same method. Most of those were relaxed by a learned potential and then loosely by DFT, which in a few left the potential's cell as it was.", "The formation energy leaves out zero-point energy, which matters with so much hydrogen.", "An organic compound can lie far above the hull and still keep, since its bonds change only over high barriers.", "The groups are judged by their atoms' distances, and leave out bonds to metals.", "A label such as H1 counts that element's sites, in the structure's order.", "The formation energy is relative to bcc Li, H₂ molecules, graphite and O₂ molecules.", "The gap in r²SCAN+rVV10 is typically 20 to 30% too narrow, by our tests."], "structure": {"cell": {"a": 11.59, "b": 4.889, "c": 8.595, "beta": 86.86}, "sites": [["Li", "4e", 0.0013, 0.0983, 0.3558], ["H", "4e", 0.1633, 0.139, 0.1189], ["H", "4e", 0.2428, 0.2296, 0.9494], ["H", "4e", 0.272, 0.7981, 0.6371], ["H", "4e", 0.3505, 0.7248, 0.462], ["H", "4e", 0.3537, 0.1227, 0.2592], ["H", "4e", 0.4304, 0.2018, 0.0822], ["H", "4e", 0.4668, 0.5932, 0.6874], ["C", "4e", 0.1207, 0.5891, 0.422], ["C", "4e", 0.2097, 0.0528, 0.0153], ["C", "4e", 0.3075, 0.6301, 0.5653], ["C", "4e", 0.3947, 0.0333, 0.1534], ["O", "4e", 0.0713, 0.048, 0.8195], ["O", "4e", 0.0971, 0.6638, 0.9514]], "relaxed_in": "r²SCAN+rVV10", "before_relaxation": {"source": "one from the Crystallography Open Database, whose cell is measured, but whose atoms' places may be assumed or poorly refined", "space_group": "P2_1/c", "cell": {"a": 12.153, "b": 4.928, "c": 8.905, "beta": 91.58}, "sites": [["Li", "4e", 0.0016, 0.0996, 0.3556], ["H", "4e", 0.1747, 0.1644, 0.0868], ["H", "4e", 0.2472, 0.1597, 0.9452], ["H", "4e", 0.2488, 0.721, 0.6672], ["H", "4e", 0.3174, 0.7429, 0.5219], ["H", "4e", 0.3513, 0.1511, 0.2425], ["H", "4e", 0.4205, 0.1269, 0.0971], ["H", "4e", 0.4269, 0.6023, 0.7191], ["C", "4e", 0.1162, 0.5868, 0.4263], ["C", "4e", 0.2078, 0.0452, 0.0141], ["C", "4e", 0.2868, 0.6156, 0.5926], ["C", "4e", 0.3796, 0.0277, 0.1696], ["O", "4e", 0.0704, 0.0469, 0.8217], ["O", "4e", 0.0871, 0.6767, 0.9608]]}}, "values": {"formation_energy_eV_per_atom": -0.636, "energy_above_hull_meV_per_atom": 56, "cohesive_energy_eV_per_atom": 4.53, "band_gap_eV": 5.62, "gap_is_direct": true, "least_direct_gap_eV": 5.62, "density_g_per_cm3": 1.28, "volume_Å3_per_atom": 8.68, "magnetic_order": "none", "covalent_groups_of_non_metals_per_formula_unit": {"C4H7O2": 1}, "dimensions_of_bonding": 2, "is_polar": false, "nearest_neighbours_Å": {"H–C": 1.09, "C–O": 1.26, "Li–O": 1.9}, "neighbours": {"Li": "4 O at 1.90 to 1.99 Å [LiO₄ tetrahedron, angles 94 to 118°]", "H1, H2, H3, H4, H5, H6 and H7": "1 C at 1.09 to 1.10 Å", "C1": "2 O at 1.26 and 1.27 Å (123° apart) and 1 C at 1.51 Å", "C2 and C3": "2 H at 1.09 to 1.10 Å (105 to 106° apart) and 2 C at 1.51 to 1.52 Å (C–C–C 111 to 115°)", "C4": "3 H at 1.09 Å and 1 C at 1.52 Å", "O1 and O2": "1 C at 1.26 to 1.27 Å and 2 Li at 1.90 to 1.99 Å"}, "shortest_distances_of_other_pairs_Å": {"Li–Li": 2.66}, "lowest_mixture_of_other_formulas": [{"formula": "CH4", "space_group": "I-43m", "share_of_atoms": 0.536, "formation_energy_eV_per_atom": -0.258, "structure_is_from": "the Materials Project"}, {"formula": "Li2CO3", "space_group": "C2/c", "share_of_atoms": 0.214, "formation_energy_eV_per_atom": -2.05, "structure_is_from": "the Materials Project"}, {"formula": "C", "share_of_atoms": 0.143}, {"formula": "H2O", "space_group": "R-3", "share_of_atoms": 0.107, "formation_energy_eV_per_atom": -1.067, "structure_is_from": "the Materials Project"}], "energy_above_that_mixture_meV_per_atom": 56}, "measured": ["Measured at 100 K: a = 11.800 Å, b = 4.911 Å, c = 8.846 Å and β = 88.59° (Crystal Growth & Design, 2011; COD 4500215). The relaxed volume is 5.1% smaller. In the measured cell, the relaxed fractional coordinates put every atom but H within 0.13 Å of its measured place, and every H within 0.23 Å. A measured place of H is often rough, above all where it was found with X-rays, which hardly see H and put it too near the atom that it is bonded to.", "The calculation began from the structure of COD 4500216 (doi:10.1021/cg101272n).", "Measured: volume 9.52 Å³/atom (298 K, diffraction).", "Measured: volume 9.15 Å³/atom (100 K, diffraction)."], "notes_on_the_results": {"notes": ["DFT reaches this structure both by itself and after a learned potential has taken the relaxation's first steps. No distortion of lower symmetry was looked for, except any that an order of spins or orbitals brings, so the crystal may be unstable against one.", "Its volume ends 9% smaller than in the measured structure from which it began. The calculation leaves out thermal and zero-point expansion.", "Through its 4 O, Li shares an edge with 1 Li, and corners with 2 Li (Li–O–Li 105°). That count leaves out C.", "The strongest bonds, judged by their lengths, form layers, and the shortest contact between those is H–H at 2.55 Å. Between atoms other than H it is C–C at 3.51 Å.", "No moments survive from a start with parallel spins.", "The band gap is direct, at the zone-boundary point k = (0.5, 0, 0). The conduction bands are as low at Γ, to within 0.01 eV. Here k is in the reciprocal axes of the conventional cell."]}, "run_times": {"relaxation_and_ground_state": ["The learned potential PET-MAD, first guess at the structure, which DFT may not use (56 atoms): 52 s on 4 vCPUs (AMD EPYC).", "r²SCAN+rVV10 single point, 2 runs (56 atoms, 24 k-points, spin-polarised): 11 s each on 16 vCPUs (AMD EPYC).", "r²SCAN+rVV10 relaxation, 5 runs (56 atoms): from 7 s (24 k-points, 2 steps) to 24 s (24 k-points, 14 steps) on 16 vCPUs (AMD EPYC), summing to 71 s.", "r²SCAN+rVV10 single point with band energies, 2 runs (56 atoms, 24 k-points): 12 s (bands at 22 k-points) and 25 s (bands at 73 k-points) on 16 vCPUs (AMD EPYC).", "Together these used 38 vCPU-minutes."]}}